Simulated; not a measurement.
{"formula": "MoFePt6", "space_group": "P4/mmm", "property": "magnetic moments under pressure", "method": {"name": "r²SCAN, from cells of slightly less and more volume with the shape and atoms relaxed, at 0 K", "program": "dft", "known_error": "In our tests of r²SCAN on three strongly magnetic metals, the net moment's fall with pressure was within 12% of the measured one in two of them, but three times too small in YFe₂, and in 29 crystals whose d ln m/d ln V was 1 or more, another meta-GGA found no magnetic order in half, and typically differed by a factor of two in the rest."}, "notes": ["The values leave out spin–orbit coupling.", "The remaining notes are on the crystal's structure and ground state.", "r²SCAN puts the magnetic metals Cr, Fe and Co too low in energy beside many of their compounds, so one that has been made can seem unstable, most of all where that element is among its competing phases.", "r²SCAN can give a metal moments that are too large, or that the real one lacks, and can choose the wrong order."], "caution": "The crystal's structure or ground state is in some doubt; see the notes after the results.", "structure": {"cell": {"a": 3.914, "c": 7.821}, "sites": [["Mo", "1a", 0, 0, 0], ["Fe", "1b", 0, 0, 0.5], ["Pt", "1c", 0.5, 0.5, 0], ["Pt", "1d", 0.5, 0.5, 0.5], ["Pt", "4i", 0, 0.5, 0.2488]], "relaxed_in": "r²SCAN", "starting_structure": "a calculated one from the Alexandria database"}, "values": {"log_moment_slope_with_log_volume": 1.05, "hydrostatic_bulk_modulus_GPa": 259}, "ground_state": {"method": "r²SCAN", "program": "dft", "energy_above_hull_meV_per_atom": 47, "magnetic_order": "antiferromagnetic"}, "notes_on_the_results": {"notes": ["With 2% less and more volume (steps of 0.02 in ln V), and the shape and atoms relaxed, in the same magnetic order, the pressure changes by +5.44 and −4.91 GPa, which is a bulk modulus of 259 GPa. Each 1% of volume changes a by 0.33% and c by 0.34%.", "The integral of the spin density's size, which is 0.57 μB per atom, changes by −2.26% when squeezed and by +1.94% when stretched, so d ln m/d ln V is 1.05.", "The remaining notes are on the crystal's structure and ground state.", "In its magnetic order, a distortion strains the crystal by up to 0.5%, which is averaged out in the structure that is given."]}, "run_times": {"this_property": ["r²SCAN relaxation in a fixed cell, 6 runs (16 atoms, 400 k-points, spin-polarised): from 85 s (2 steps) to 5.0 min (3 steps) on 16 vCPUs (Intel Xeon), summing to 19 min."]}}